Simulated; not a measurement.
{"formula": "FrMnVF6", "space_group": "Imma", "property": "magnetic ordering temperature, exchange couplings and magnons", "method": {"name": "r²SCAN+U (U = 1.7 eV on Mn and 1 eV on V) fit to collinear orders' energies, with a classical Monte Carlo", "program": "The DFT code and UppASD 6.0.2", "known_error": "On oxides and fluorides with a U it was mostly too low, and came within a quarter of the measured ordering temperature for 7 of 9 in our first test but only 1 of 11 in a second, where it gave 0.1 to 2 times the measured one, and it was far too high for a ferromagnetic iodide."}, "notes": ["These values belong to the calculated collinear order, which may well not be the real one, and another order would have others.", "The couplings are from the energies of collinear orders, with the relaxed crystal held. 14 runs were made, in cells of up to 36 atoms. The k-meshes have 18 to 27 points.", "The Curie–Weiss temperature is much rougher than an ordering temperature, and can have the wrong sign where couplings compete.", "A coupling's neighbours are the number of such pairs that an atom of its first site has, on average.", "With a U the couplings and magnons may still be too strong. Classical spins order too low, which can hide that in the temperature.", "The values leave out spin–orbit coupling.", "The remaining notes are on the crystal's structure and ground state.", "Nearly all the compounds of Fr from which the hull is built are copies of like elements' compounds, so a missing competing phase is likelier than usual.", "In our tests on five chlorides and bromides, the gap in r²SCAN with a U was up to 1.5 eV too narrow. We have tested no fluoride, whose gap may be several eV too narrow.", "r²SCAN+U can choose the wrong magnetic order, or give one to a crystal that really has none."], "caution": "Some of these results are doubtful; see the notes after them.", "structure": {"cell": {"a": 7.533, "b": 7.581, "c": 10.614}, "sites": [["Fr", "4e", 0, 0.25, 0.6277], ["Mn", "4c", 0.25, 0.25, 0.25], ["V", "4a", 0, 0, 0], ["F", "4e", 0, 0.25, 0.3304], ["F", "4e", 0, 0.25, 0.9418], ["F", "16j", 0.1812, 0.0444, 0.1227]], "relaxed_in": "r²SCAN+U (U = 1.7 eV on Mn and 1 eV on V)", "starting_structure": "a guess, made by putting other elements into another crystal's structure, with its cell estimated from like compounds, by learned potentials and a fit to DFT's volumes"}, "values": {"neel_temperature_K": null, "mean_field_temperature_K": null, "curie_weiss_temperature_K": -18, "model_keeps_the_order": null, "magnon_bandwidth_meV": null, "mean_spins_with_what_they_induce_μB": {"Mn": 5.0, "V": 2.0}, "chief_couplings": [{"pair": "Mn–V", "distance_Å": 3.77, "neighbours": 4, "spins": "half opposed", "J_meV": 0.78}, {"pair": "Mn–Mn", "distance_Å": 3.77, "neighbours": 2, "spins": "opposed", "J_meV": -3.75}, {"pair": "Mn–Mn", "distance_Å": 6.52, "neighbours": 4, "spins": "opposed", "J_meV": 0.02}, {"pair": "V–V", "distance_Å": 3.79, "neighbours": 2, "spins": "opposed", "J_meV": -1.71}, {"pair": "V–V", "distance_Å": 6.51, "neighbours": 4, "spins": "opposed", "J_meV": -0.02}]}, "ground_state": {"method": "r²SCAN+U", "program": "dft", "energy_above_hull_meV_per_atom": 0, "magnetic_order": "antiferromagnetic"}, "notes_on_the_results": {"notes": ["They are fitted to E = −Σ J e·e over pairs of unit vectors, so a positive J favours parallel spins. There are 7 couplings, out to 6.6 Å, which take in those of longer bonds. Of the couplings, 2 are too small to tell from none, and taken as none. The fit misses the energies by 0.02 meV per spin, where those energies span 7.0 meV per spin.", "All of one atom's couplings add up to: Mn +7.43, V +3.51 meV. In such a sum each counts as positive where it favours this order. In the model, parallel spins lie 3.9 meV per spin above this order, with the structure held.", "Cooled in UppASD, the model ends in a spiral or canted state, 0.03 meV per spin below this order. That gain is 1.2% of the cooled state's energy. In that state the Mn–V pairs at 3.77 Å that are opposed in this order have a mean cosine of 0.00, and the Mn–V pairs at 3.77 Å that are parallel in this order have a mean cosine of 0.00. The gain is under twice what the fit misses its own energies by, so it doesn't show which state is really lower.", "In a classical Monte Carlo (UppASD) the cooled state orders at 3.5 K, against 29 K in mean field. Since that state isn't the collinear order that was calculated, neither of its temperatures is given as a value.", "With the same couplings, quantum spins that all had one S would have mean-field and Curie–Weiss temperatures (S + 1)/S times as large as these classical ones. But the model's moments differ in size, and if the real spins do too, no such factor holds."]}, "run_times": {"this_property": ["r²SCAN+U single point, 10 runs (spin-polarised): from 33 s (36 atoms, 3×3×3 k-mesh) to 85 s (36 atoms, 18 k-points) on 16 vCPUs, summing to 9.3 min.", "r²SCAN+U single point, 4 runs (18 atoms, 3×3×3 k-mesh, spin-polarised): 65 to 86 s each on 4 vCPUs (Intel Xeon), summing to 5.0 min.", "UppASD, classical Heisenberg Monte Carlo temperature scan with the model's ground state (4 spins and 20 couplings per cell, supercells of some thousands of spins): 36 s on 16 vCPUs (AMD EPYC).", "Together these used 3.0 vCPU-hours."]}}